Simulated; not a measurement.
{"material": "amorphous Al₀.₉Hf₀.₁O₁.₅₅ on InGaAs₂", "family": "amorphous insulators on silicon, germanium and other cubic channels", "design": {"channel": "InGaAs2", "host": "Al", "guest": "Hf", "share": 0.1, "nitrogen": 0}, "what": "one periodic stack of amorphous Al₀.₉Hf₀.₁O₁.₅₅ and InGaAs₂(001), with two interfaces", "formula": "Al58Ga24Hf6In24As40O111", "method": "A stack is periodic, with two abrupt interfaces on InGaAs₂(001), and has no native oxide, interlayer, hydrogen or fixed charge. Both of the channel's faces end in Ga and In. The insulator has just enough extra anions to take the electrons of the faces' cut bonds. The channel is an unstrained, ordered cell of eight atoms, and not a random alloy. The insulator was melted and quenched between the faces by the learned potential PET-MAD, with every mass set to 25 u, under restraints that keep the channel whole, its back bonds free of anions, the anions apart and the film unpolarised. Then r²SCAN relaxed it for up to about eight steps at one k-point, with the channel's inner planes held, and lined up the two sides by the potentials at their atoms. The insulator's edges are medians over 6 cells of the glass alone, which PET-MAD quenched and r²SCAN relaxed. They are from PBE0 with 1/ε∞ of exact exchange, in one snapshot of PET-MAD's zero-point and 300 K vibrations. The channel's edges are HSE06's at r²SCAN's lattice, with the valence edge raised as spin–orbit coupling raises r²SCAN's. The code is our DFT code, but for the channel's lattice and spin–orbit shift and the glass's ε∞, which are VASP's.", "check_against_measurements": {"summary": "This method failed its check, against internal photoemission from one group on 12 channels and photoemission from seven groups on silicon. Between channels, a change in the insulator's conduction edge over the channel's valence edge was 0.68 eV off (root mean square), where 0.5 was allowed and predicting no change gives 0.70. A change of insulator was 0.69 eV off for electrons, against 0.64, and 0.87 for holes, against 0.92. Without silica, both were about twice as far off as predicting no change. Against internal photoemission, the conduction edges of insulators other than silica lay 0.5 eV too low on silicon, on average, and 0.5 eV too high on germanium. Barriers for holes were 0.7 eV too high on average, and Al₂O₃'s and HfO₂'s on silicon 0.9 to 2.3 eV too high. Nine of the alloy channels weren't compared, SiGe among them. The channel's gap, which the barrier for electrons subtracts, is unchecked, as are the density, the permittivity and the bonds.", "properties": {}}, "caveats": ["The potential feels no long-range field, and it sets where the ions near the interface end up, and so the interface's dipole. Melting eight pairs again in r²SCAN moved their mean barriers by up to 0.7 eV, and the standard errors leave that out.", "A stack has a gap if r²SCAN gives it over 0.3 eV at its one k-point. The others are averaged in, and the mean is unsound if they are the majority.", "By our own rule, a cell is partly crystallised if its cations' strongest Bragg peak is over half a perfect crystal's. Glassy ones have 0.15 to 0.4 of it, and some lie between.", "The hybrid's gaps of these glasses can miss those of real films by about 2 eV either way. Silica's is 9.9 eV against a measured 8.9 (Afanas'ev and Stesmans, 2000)."], "against_photoemission": "This very pair wasn't compared. In the check's Al₂O₃ on InGaAs₂, the insulator's conduction edge over the channel's valence edge is 0.27 eV below one group's measured value, and the barrier for holes is 1.33 eV above what follows from that group's gap of the insulator. This design may miss by another amount.", "this_stack": {"electron_barrier_ev": 2.548, "hole_barrier_ev": 4.038, "r2scan_gap_at_one_k_point_ev": 1.488}, "mean_of_all_stacks": {"electron_barrier_ev": 2.952, "hole_barrier_ev": 3.634, "percent_with_a_gap": 100.0}, "partly_crystallised": false, "strongest_bragg_peak_of_the_cations": 0.149, "mean_atom_of_the_channel_faces": {"bonds_to_insulator_anions": 2.25, "bonds_to_insulator_cations": 0.562, "bonds_along_the_face": 0.0, "share_with_under_four_bonds": 0.0}, "largest_force_left_ev_angstrom": 0.134, "quench_ps": 13.8, "structure_from_learned_potential": {"lattice_angstrom": [[11.782, 0.0, 0.0], [0.0, 11.782, 0.0], [0.0, 0.0, 31.909]], "sites_fractional": [["Ga", 0.0237, 0.0147, 0.4637], ["In", 0.2213, 0.2497, 0.452], ["Ga", 0.0081, 0.5353, 0.4721], ["In", 0.2205, 0.7314, 0.4651], ["Ga", 0.5074, 0.035, 0.4646], ["In", 0.7352, 0.2275, 0.4688], ["Ga", 0.5412, 0.5377, 0.4526], ["In", 0.7473, 0.7658, 0.4482], ["As", 0.0951, 0.3931, 0.4154], ["As", 0.3886, 0.1434, 0.4155], ["As", 0.1214, 0.8787, 0.415], ["As", 0.3874, 0.6384, 0.4153], ["As", 0.6276, 0.3727, 0.4153], ["As", 0.8861, 0.1257, 0.419], ["As", 0.6057, 0.8981, 0.4132], ["As", 0.8964, 0.6351, 0.4154], ["Ga", 0.9969, 0.2526, 0.3703], ["In", 0.2575, 0.0045, 0.3701], ["Ga", 0.0073, 0.7576, 0.3681], ["In", 0.2531, 0.5032, 0.371], ["Ga", 0.5065, 0.2606, 0.3681], ["In", 0.7568, 0.0067, 0.3689], ["Ga", 0.4999, 0.7564, 0.3685], ["In", 0.7584, 0.5045, 0.3698], ["As", 0.1151, 0.125, 0.3231], ["As", 0.385, 0.375, 0.3231], ["As", 0.1151, 0.625, 0.3231], ["As", 0.385, 0.875, 0.3231], ["As", 0.6151, 0.125, 0.3231], ["As", 0.885, 0.375, 0.3231], ["As", 0.6151, 0.625, 0.3231], ["As", 0.885, 0.875, 0.3231], ["Ga", 0.0, 0.0, 0.2769], ["In", 0.25, 0.25, 0.2769], ["Ga", 0.0, 0.5, 0.2769], ["In", 0.25, 0.75, 0.2769], ["Ga", 0.5, 0.0, 0.2769], ["In", 0.75, 0.25, 0.2769], ["Ga", 0.5, 0.5, 0.2769], ["In", 0.75, 0.75, 0.2769], ["As", 0.1151, 0.375, 0.2308], ["As", 0.385, 0.125, 0.2308], ["As", 0.1151, 0.875, 0.2308], ["As", 0.385, 0.625, 0.2308], ["As", 0.6151, 0.375, 0.2308], ["As", 0.885, 0.125, 0.2308], ["As", 0.6151, 0.875, 0.2308], ["As", 0.885, 0.625, 0.2308], ["Ga", 0.0, 0.25, 0.1846], ["In", 0.25, 0.0, 0.1846], ["Ga", 0.0, 0.75, 0.1846], ["In", 0.25, 0.5, 0.1846], ["Ga", 0.5, 0.25, 0.1846], ["In", 0.75, 0.0, 0.1846], ["Ga", 0.5, 0.75, 0.1846], ["In", 0.75, 0.5, 0.1846], ["As", 0.1151, 0.125, 0.1385], ["As", 0.385, 0.375, 0.1385], ["As", 0.1151, 0.625, 0.1385], ["As", 0.385, 0.875, 0.1385], ["As", 0.6151, 0.125, 0.1385], ["As", 0.885, 0.375, 0.1385], ["As", 0.6151, 0.625, 0.1385], ["As", 0.885, 0.875, 0.1385], ["Ga", 0.9967, 0.0035, 0.0943], ["In", 0.2469, 0.2537, 0.0927], ["Ga", 0.9912, 0.5046, 0.0945], ["In", 0.2503, 0.7547, 0.0923], ["Ga", 0.4939, 0.0035, 0.0916], ["In", 0.7422, 0.2584, 0.0916], ["Ga", 0.4997, 0.5023, 0.0907], ["In", 0.7425, 0.7594, 0.0929], ["As", 0.1068, 0.3837, 0.0499], ["As", 0.381, 0.1328, 0.0458], ["As", 0.1179, 0.8892, 0.0503], ["As", 0.384, 0.6289, 0.045], ["As", 0.6177, 0.3856, 0.0407], ["As", 0.8759, 0.1247, 0.0478], ["As", 0.6048, 0.8726, 0.0433], ["As", 0.8755, 0.6296, 0.0488], ["Ga", 0.0182, 0.2307, 0.0091], ["In", 0.2533, 0.001, 0.9974], ["Ga", 0.0095, 0.7481, 0.0116], ["In", 0.2203, 0.527, 0.0036], ["Ga", 0.459, 0.2956, 0.0023], ["In", 0.7136, 0.0293, 0.004], ["Ga", 0.5246, 0.7143, 0.9967], ["In", 0.7575, 0.515, 0.9933], ["Al", 0.229, 0.4773, 0.7114], ["O", 0.9835, 0.8167, 0.9584], ["O", 0.9651, 0.9307, 0.5078], ["Al", 0.6866, 0.342, 0.6077], ["O", 0.1837, 0.6606, 0.9037], ["Al", 0.846, 0.4602, 0.7635], ["Al", 0.8531, 0.8564, 0.9332], ["Al", 0.1251, 0.2049, 0.7093], ["Al", 0.851, 0.7558, 0.8474], ["O", 0.1223, 0.125, 0.4864], ["Al", 0.6342, 0.6226, 0.6906], ["O", 0.2582, 0.3275, 0.598], ["O", 0.5584, 0.5054, 0.7206], ["O", 0.5879, 0.0385, 0.8159], ["Al", 0.68, 0.2965, 0.7694], ["Al", 0.2147, 0.6569, 0.7839], ["Al", 0.2412, 0.5537, 0.6098], ["O", 0.9255, 0.8702, 0.5792], ["O", 0.8005, 0.0637, 0.536], ["O", 0.3311, 0.457, 0.8921], ["O", 0.1122, 0.8501, 0.8889], ["O", 0.2061, 0.1839, 0.8189], ["O", 0.9049, 0.6834, 0.633], ["O", 0.7741, 0.1318, 0.8735], ["Al", 0.1344, 0.7729, 0.9395], ["Al", 0.3049, 0.3817, 0.5494], ["Al", 0.0286, 0.1058, 0.618], ["O", 0.754, 0.2994, 0.6554], ["O", 0.8635, 0.5377, 0.7179], ["Hf", 0.9334, 0.5388, 0.5958], ["O", 0.7569, 0.807, 0.5131], ["Al", 0.4259, 0.615, 0.5367], ["Al", 0.8907, 0.6612, 0.6881], ["Al", 0.5516, 0.4015, 0.535], ["Al", 0.8225, 0.4225, 0.6774], ["O", 0.4634, 0.6674, 0.8667], ["O", 0.2461, 0.126, 0.7296], ["O", 0.7699, 0.1738, 0.7817], ["Al", 0.4516, 0.5104, 0.7623], ["O", 0.1108, 0.9939, 0.5888], ["O", 0.8452, 0.7922, 0.7932], ["O", 0.1505, 0.3491, 0.7072], ["O", 0.4403, 0.3118, 0.5517], ["O", 0.386, 0.0262, 0.7996], ["O", 0.3322, 0.6794, 0.6264], ["O", 0.6625, 0.9418, 0.5743], ["O", 0.4139, 0.8921, 0.8739], ["O", 0.3712, 0.118, 0.8809], ["O", 0.0973, 0.758, 0.7706], ["Al", 0.3328, 0.8725, 0.5239], ["O", 0.1218, 0.7752, 0.5852], ["Al", 0.986, 0.8545, 0.781], ["O", 0.47, 0.4979, 0.5044], ["Al", 0.7044, 0.0787, 0.9162], ["Al", 0.6224, 0.4227, 0.8337], ["Al", 0.6943, 0.141, 0.8291], ["Al", 0.2127, 0.325, 0.6505], ["Hf", 0.0111, 0.8256, 0.6307], ["O", 0.9212, 0.5052, 0.5187], ["O", 0.328, 0.5254, 0.565], ["Hf", 0.4069, 0.2143, 0.6057], ["Al", 0.4483, 0.5201, 0.8651], ["O", 0.374, 0.6333, 0.7749], ["Al", 0.8513, 0.1829, 0.7358], ["O", 0.5804, 0.6661, 0.6394], ["Al", 0.0669, 0.8868, 0.5467], ["O", 0.5557, 0.6616, 0.5585], ["O", 0.8892, 0.8786, 0.8794], ["O", 0.3087, 0.8213, 0.7245], ["Al", 0.7754, 0.8384, 0.7456], ["O", 0.3179, 0.064, 0.6395], ["Hf", 0.4878, 0.3492, 0.6924], ["O", 0.7666, 0.619, 0.5699], ["O", 0.7411, 0.7634, 0.9377], ["Al", 0.0238, 0.9564, 0.8686], ["O", 0.1978, 0.8508, 0.6575], ["Al", 0.0057, 0.4243, 0.9353], ["O", 0.4748, 0.0162, 0.7209], ["Al", 0.6278, 0.0358, 0.7045], ["O", 0.1002, 0.5492, 0.5945], ["Al", 0.2745, 0.1078, 0.7828], ["Al", 0.6468, 0.0843, 0.5514], ["O", 0.0146, 0.7512, 0.6925], ["O", 0.2117, 0.2531, 0.9122], ["O", 0.118, 0.1945, 0.6531], ["O", 0.626, 0.1345, 0.9612], ["O", 0.1869, 0.878, 0.5121], ["O", 0.3258, 0.8938, 0.579], ["O", 0.8645, 0.2668, 0.5139], ["Al", 0.3916, 0.878, 0.93], ["O", 0.0944, 0.0827, 0.8902], ["O", 0.3403, 0.395, 0.9876], ["O", 0.5754, 0.2597, 0.7322], ["O", 0.1928, 0.611, 0.73], ["O", 0.3537, 0.7273, 0.5152], ["Al", 0.2574, 0.0214, 0.5916], ["O", 0.2499, 0.477, 0.6568], ["O", 0.6322, 0.0489, 0.6502], ["O", 0.9861, 0.6821, 0.848], ["Al", 0.8707, 0.1818, 0.5607], ["O", 0.8216, 0.3327, 0.7317], ["O", 0.3509, 0.2698, 0.6677], ["Al", 0.2304, 0.154, 0.8705], ["O", 0.6086, 0.1219, 0.4974], ["Hf", 0.6245, 0.6736, 0.9089], ["Al", 0.5558, 0.9673, 0.6122], ["Al", 0.4594, 0.7387, 0.6527], ["Al", 0.7533, 0.1494, 0.6437], ["O", 0.0281, 0.1892, 0.5678], ["O", 0.5678, 0.0496, 0.8945], ["O", 0.7675, 0.1077, 0.7004], ["Al", 0.403, 0.7798, 0.8377], ["O", 0.1282, 0.6741, 0.985], ["O", 0.0278, 0.957, 0.8153], ["O", 0.7286, 0.6842, 0.8604], ["O", 0.0451, 0.461, 0.8825], ["O", 0.2752, 0.1376, 0.5608], ["Al", 0.4648, 0.0283, 0.8528], ["O", 0.6005, 0.4506, 0.584], ["Al", 0.5189, 0.9687, 0.7735], ["O", 0.5409, 0.3008, 0.635], ["Al", 0.2524, 0.7966, 0.6103], ["Al", 0.6844, 0.6842, 0.5298], ["O", 0.6222, 0.2756, 0.8238], ["O", 0.9491, 0.4656, 0.7989], ["Al", 0.1497, 0.1916, 0.5358], ["O", 0.8864, 0.4897, 0.9531], ["Al", 0.0177, 0.5366, 0.836], ["O", 0.9934, 0.9856, 0.6562], ["Al", 0.824, 0.9174, 0.5417], ["O", 0.1216, 0.1237, 0.9827], ["O", 0.8805, 0.1325, 0.6159], ["O", 0.1648, 0.571, 0.8277], ["O", 0.4842, 0.466, 0.8137], ["O", 0.5044, 0.0871, 0.583], ["Hf", 0.306, 0.9798, 0.694], ["O", 0.1343, 0.6018, 0.4893], ["O", 0.7963, 0.9906, 0.9466], ["O", 0.9937, 0.2776, 0.9505], ["O", 0.7019, 0.2034, 0.5837], ["Al", 0.3123, 0.3496, 0.9353], ["O", 0.4073, 0.0083, 0.9571], ["O", 0.3598, 0.425, 0.7327], ["Al", 0.1873, 0.5155, 0.8942], ["O", 0.6578, 0.9314, 0.7441], ["O", 0.9954, 0.1428, 0.727], ["O", 0.8209, 0.3974, 0.5829], ["O", 0.4806, 0.8268, 0.7906], ["O", 0.9052, 0.9174, 0.7376], ["O", 0.5077, 0.7156, 0.7063], ["O", 0.7146, 0.5216, 0.6566], ["O", 0.2594, 0.7611, 0.8247], ["O", 0.7117, 0.4412, 0.7888], ["O", 0.1378, 0.9434, 0.7232], ["O", 0.438, 0.2596, 0.944], ["O", 0.9432, 0.4568, 0.6486], ["O", 0.2559, 0.8562, 0.9536], ["O", 0.6125, 0.5994, 0.9689], ["Al", 0.0934, 0.1778, 0.9329], ["Al", 0.4228, 0.7532, 0.7476], ["Al", 0.1378, 0.7306, 0.8569], ["O", 0.7556, 0.7251, 0.7082], ["Al", 0.152, 0.783, 0.7162], ["Al", 0.0039, 0.9957, 0.7097], ["O", 0.1604, 0.4524, 0.9456], ["O", 0.6511, 0.6315, 0.4785], ["O", 0.4928, 0.7724, 0.9434], ["O", 0.6785, 0.3813, 0.5089], ["Al", 0.4805, 0.1198, 0.9322], ["O", 0.4651, 0.8831, 0.6442], ["Al", 0.6479, 0.5845, 0.6014], ["O", 0.4294, 0.9564, 0.5013], ["O", 0.2119, 0.3194, 0.5142], ["O", 0.5911, 0.4904, 0.8821], ["Al", 0.8181, 0.4024, 0.5279]]}, "structure_after_r2scan": {"lattice_angstrom": [[11.782, 0.0, 0.0], [0.0, 11.782, 0.0], [0.0, 0.0, 31.909]], "sites_fractional": [["Ga", 0.0281, 0.9972, 0.4615], ["In", 0.2195, 0.2363, 0.4527], ["Ga", 0.004, 0.5157, 0.4719], ["In", 0.2218, 0.7137, 0.4649], ["Ga", 0.5076, 0.0162, 0.4634], ["In", 0.7261, 0.2036, 0.4689], ["Ga", 0.5391, 0.5203, 0.4535], ["In", 0.7406, 0.747, 0.4484], ["As", 0.0951, 0.3821, 0.4156], ["As", 0.3902, 0.1368, 0.4164], ["As", 0.1255, 0.8652, 0.4138], ["As", 0.3885, 0.6278, 0.4158], ["As", 0.6273, 0.3606, 0.4153], ["As", 0.8862, 0.1157, 0.4192], ["As", 0.6066, 0.8854, 0.4126], ["As", 0.8956, 0.6259, 0.4154], ["Ga", 0.9933, 0.247, 0.3701], ["In", 0.2557, 0.0017, 0.3705], ["Ga", 0.0032, 0.7531, 0.368], ["In", 0.2497, 0.4984, 0.3711], ["Ga", 0.503, 0.2561, 0.3678], ["In", 0.7537, 0.0017, 0.3689], ["Ga", 0.4962, 0.7505, 0.3683], ["In", 0.7542, 0.4992, 0.3702], ["As", 0.1151, 0.125, 0.3231], ["As", 0.385, 0.375, 0.3231], ["As", 0.1151, 0.625, 0.3231], ["As", 0.385, 0.875, 0.3231], ["As", 0.6151, 0.125, 0.3231], ["As", 0.885, 0.375, 0.3231], ["As", 0.6151, 0.625, 0.3231], ["As", 0.885, 0.875, 0.3231], ["Ga", 0.0, 0.0, 0.2769], ["In", 0.25, 0.25, 0.2769], ["Ga", 0.0, 0.5, 0.2769], ["In", 0.25, 0.75, 0.2769], ["Ga", 0.5, 0.0, 0.2769], ["In", 0.75, 0.25, 0.2769], ["Ga", 0.5, 0.5, 0.2769], ["In", 0.75, 0.75, 0.2769], ["As", 0.1151, 0.375, 0.2308], ["As", 0.385, 0.125, 0.2308], ["As", 0.1151, 0.875, 0.2308], ["As", 0.385, 0.625, 0.2308], ["As", 0.6151, 0.375, 0.2308], ["As", 0.885, 0.125, 0.2308], ["As", 0.6151, 0.875, 0.2308], ["As", 0.885, 0.625, 0.2308], ["Ga", 0.0, 0.25, 0.1846], ["In", 0.25, 0.0, 0.1846], ["Ga", 0.0, 0.75, 0.1846], ["In", 0.25, 0.5, 0.1846], ["Ga", 0.5, 0.25, 0.1846], ["In", 0.75, 0.0, 0.1846], ["Ga", 0.5, 0.75, 0.1846], ["In", 0.75, 0.5, 0.1846], ["As", 0.1151, 0.125, 0.1385], ["As", 0.385, 0.375, 0.1385], ["As", 0.1151, 0.625, 0.1385], ["As", 0.385, 0.875, 0.1385], ["As", 0.6151, 0.125, 0.1385], ["As", 0.885, 0.375, 0.1385], ["As", 0.6151, 0.625, 0.1385], ["As", 0.885, 0.875, 0.1385], ["Ga", 0.0004, 0.9995, 0.0942], ["In", 0.2511, 0.2492, 0.0925], ["Ga", 0.9949, 0.5006, 0.0941], ["In", 0.2545, 0.75, 0.0921], ["Ga", 0.4966, 0.0002, 0.0915], ["In", 0.7463, 0.2539, 0.0916], ["Ga", 0.5033, 0.4983, 0.0906], ["In", 0.7453, 0.7561, 0.0927], ["As", 0.1075, 0.3747, 0.0489], ["As", 0.3845, 0.127, 0.045], ["As", 0.1213, 0.8835, 0.0498], ["As", 0.3873, 0.6219, 0.0444], ["As", 0.6212, 0.3793, 0.0406], ["As", 0.8797, 0.1185, 0.0474], ["As", 0.6041, 0.8647, 0.0427], ["As", 0.8796, 0.625, 0.0488], ["Ga", 0.0236, 0.2189, 0.0078], ["In", 0.2598, 0.9898, 0.9969], ["Ga", 0.0163, 0.7386, 0.0116], ["In", 0.2255, 0.5147, 0.003], ["Ga", 0.4643, 0.2874, 0.0014], ["In", 0.719, 0.0191, 0.0044], ["Ga", 0.531, 0.7009, 0.9959], ["In", 0.7654, 0.5056, 0.994], ["Al", 0.2268, 0.4504, 0.7125], ["O", 0.9904, 0.8039, 0.9579], ["O", 0.9774, 0.9099, 0.5064], ["Al", 0.682, 0.3107, 0.6078], ["O", 0.1874, 0.6442, 0.9037], ["Al", 0.8514, 0.4315, 0.7625], ["Al", 0.8581, 0.8401, 0.9337], ["Al", 0.1267, 0.1751, 0.7094], ["Al", 0.8562, 0.737, 0.8484], ["O", 0.1216, 0.1086, 0.4848], ["Al", 0.6378, 0.5947, 0.691], ["O", 0.2488, 0.306, 0.5985], ["O", 0.5592, 0.4773, 0.7199], ["O", 0.5939, 0.0127, 0.8164], ["Al", 0.6832, 0.2686, 0.7693], ["Al", 0.2199, 0.6332, 0.785], ["Al", 0.2355, 0.5318, 0.6102], ["O", 0.9404, 0.8285, 0.5757], ["O", 0.7956, 0.0204, 0.5414], ["O", 0.3361, 0.4405, 0.8908], ["O", 0.1183, 0.8352, 0.8886], ["O", 0.2158, 0.1674, 0.8179], ["O", 0.9099, 0.6518, 0.6335], ["O", 0.7832, 0.1087, 0.8731], ["Al", 0.1409, 0.7584, 0.9394], ["Al", 0.2963, 0.3606, 0.5504], ["Al", 0.0266, 0.0753, 0.6181], ["O", 0.7493, 0.2696, 0.6555], ["O", 0.8686, 0.5062, 0.7161], ["Hf", 0.9304, 0.5069, 0.5961], ["O", 0.763, 0.7815, 0.5133], ["Al", 0.425, 0.5904, 0.5382], ["Al", 0.8942, 0.6337, 0.6887], ["Al", 0.5467, 0.3778, 0.5353], ["Al", 0.8231, 0.3914, 0.6764], ["O", 0.4702, 0.6473, 0.8668], ["O", 0.2494, 0.0988, 0.7297], ["O", 0.7728, 0.1455, 0.7813], ["Al", 0.4538, 0.4838, 0.7621], ["O", 0.1138, 0.9647, 0.5888], ["O", 0.8497, 0.7696, 0.7941], ["O", 0.1494, 0.3206, 0.7081], ["O", 0.4322, 0.2919, 0.5519], ["O", 0.3918, 0.0054, 0.8004], ["O", 0.3371, 0.651, 0.6274], ["O", 0.6246, 0.9047, 0.5745], ["O", 0.4194, 0.8746, 0.8743], ["O", 0.3773, 0.1016, 0.8807], ["O", 0.1019, 0.7349, 0.7715], ["Al", 0.3399, 0.8483, 0.524], ["O", 0.1389, 0.7464, 0.5851], ["Al", 0.99, 0.8308, 0.7814], ["O", 0.4675, 0.4757, 0.5043], ["Al", 0.7107, 0.0624, 0.9163], ["Al", 0.6282, 0.397, 0.8335], ["Al", 0.6999, 0.1152, 0.8295], ["Al", 0.2041, 0.3026, 0.6511], ["Hf", 0.0223, 0.7909, 0.6301], ["O", 0.9182, 0.4709, 0.5173], ["O", 0.3232, 0.5034, 0.5655], ["Hf", 0.3997, 0.1959, 0.6065], ["Al", 0.4558, 0.4998, 0.8644], ["O", 0.3776, 0.6067, 0.7758], ["Al", 0.8518, 0.1521, 0.7348], ["O", 0.5812, 0.6404, 0.6405], ["Al", 0.0785, 0.8563, 0.5466], ["O", 0.556, 0.6328, 0.5597], ["O", 0.8943, 0.8607, 0.8797], ["O", 0.311, 0.7914, 0.7258], ["Al", 0.7792, 0.8112, 0.7464], ["O", 0.3124, 0.0392, 0.6402], ["Hf", 0.487, 0.3214, 0.6932], ["O", 0.7663, 0.5921, 0.5706], ["O", 0.7486, 0.744, 0.9381], ["Al", 0.0285, 0.94, 0.8683], ["O", 0.2009, 0.8186, 0.658], ["Al", 0.012, 0.4103, 0.9353], ["O", 0.4772, 0.9877, 0.722], ["Al", 0.6283, 0.0042, 0.7048], ["O", 0.096, 0.5217, 0.593], ["Al", 0.2826, 0.0876, 0.7825], ["Al", 0.6404, 0.0439, 0.5531], ["O", 0.0198, 0.7209, 0.6925], ["O", 0.217, 0.2379, 0.9113], ["O", 0.1147, 0.167, 0.6531], ["O", 0.633, 0.1222, 0.9605], ["O", 0.1944, 0.8539, 0.5114], ["O", 0.3338, 0.8744, 0.5788], ["O", 0.8541, 0.23, 0.5154], ["Al", 0.3981, 0.8641, 0.9304], ["O", 0.0998, 0.0674, 0.889], ["O", 0.3478, 0.3873, 0.9863], ["O", 0.5756, 0.2331, 0.7331], ["O", 0.1947, 0.5846, 0.7316], ["O", 0.3584, 0.7033, 0.5153], ["Al", 0.2585, 0.9996, 0.591], ["O", 0.2395, 0.4552, 0.6575], ["O", 0.6252, 0.0166, 0.6506], ["O", 0.992, 0.6641, 0.848], ["Al", 0.8622, 0.1468, 0.5625], ["O", 0.8246, 0.3029, 0.7312], ["O", 0.3459, 0.2499, 0.6674], ["Al", 0.2372, 0.1388, 0.8699], ["O", 0.6089, 0.0927, 0.4991], ["Hf", 0.6297, 0.6555, 0.9091], ["Al", 0.5325, 0.9429, 0.6143], ["Al", 0.4596, 0.7092, 0.6558], ["Al", 0.7472, 0.1185, 0.6436], ["O", 0.0215, 0.1561, 0.5674], ["O", 0.574, 0.0359, 0.8942], ["O", 0.7655, 0.0776, 0.6999], ["Al", 0.4073, 0.7603, 0.8391], ["O", 0.1337, 0.662, 0.9852], ["O", 0.0321, 0.9348, 0.8149], ["O", 0.733, 0.6664, 0.8606], ["O", 0.0476, 0.4441, 0.8824], ["O", 0.2686, 0.1168, 0.5603], ["Al", 0.4701, 0.0104, 0.8532], ["O", 0.5986, 0.4227, 0.5844], ["Al", 0.5227, 0.9435, 0.7746], ["O", 0.5379, 0.2752, 0.6355], ["Al", 0.2667, 0.7743, 0.6115], ["Al", 0.6844, 0.6629, 0.5317], ["O", 0.6274, 0.2496, 0.8241], ["O", 0.9538, 0.4474, 0.7979], ["Al", 0.1432, 0.1693, 0.5357], ["O", 0.894, 0.4769, 0.9538], ["Al", 0.021, 0.5176, 0.8356], ["O", 0.9933, 0.9503, 0.6545], ["Al", 0.8499, 0.8844, 0.5366], ["O", 0.1267, 0.1117, 0.9819], ["O", 0.8778, 0.1011, 0.6176], ["O", 0.1701, 0.5477, 0.829], ["O", 0.4907, 0.4414, 0.8133], ["O", 0.4915, 0.0676, 0.5856], ["Hf", 0.309, 0.9487, 0.6936], ["O", 0.1206, 0.5965, 0.4901], ["O", 0.8, 0.9734, 0.9473], ["O", 0.9985, 0.2635, 0.9494], ["O", 0.6978, 0.1682, 0.585], ["Al", 0.3149, 0.3372, 0.9349], ["O", 0.4145, 0.9946, 0.9572], ["O", 0.3599, 0.4001, 0.7328], ["Al", 0.192, 0.4995, 0.8919], ["O", 0.6605, 0.9022, 0.7446], ["O", 0.9953, 0.1119, 0.7255], ["O", 0.8148, 0.366, 0.5826], ["O", 0.483, 0.8026, 0.7917], ["O", 0.9088, 0.8887, 0.7371], ["O", 0.5132, 0.6888, 0.7084], ["O", 0.7174, 0.4948, 0.6561], ["O", 0.2647, 0.7392, 0.8253], ["O", 0.7173, 0.4134, 0.7882], ["O", 0.1402, 0.916, 0.7215], ["O", 0.4411, 0.2457, 0.9437], ["O", 0.9444, 0.4173, 0.6467], ["O", 0.2623, 0.8422, 0.9534], ["O", 0.6167, 0.583, 0.9689], ["Al", 0.0981, 0.1633, 0.9317], ["Al", 0.4265, 0.7272, 0.7492], ["Al", 0.1417, 0.7148, 0.8573], ["O", 0.7597, 0.6962, 0.7092], ["Al", 0.1552, 0.7546, 0.7169], ["Al", 0.0057, 0.9651, 0.7079], ["O", 0.1676, 0.437, 0.9443], ["O", 0.6479, 0.6149, 0.4794], ["O", 0.5009, 0.7593, 0.9427], ["O", 0.6732, 0.353, 0.509], ["Al", 0.4866, 0.1068, 0.932], ["O", 0.4447, 0.8553, 0.6487], ["Al", 0.6476, 0.5566, 0.6024], ["O", 0.4231, 0.9342, 0.4964], ["O", 0.2024, 0.3004, 0.5149], ["O", 0.5983, 0.4686, 0.8813], ["Al", 0.8146, 0.3694, 0.528]]}, "definitions": "The barrier for holes is the channel's valence edge less the insulator's, and that for electrons is the insulator's conduction edge less the channel's. By our own rule, the glass's valence edge passes over one filled level for every 20 anions, which in oxides usually puts it 0.2 to 0.7 eV under the highest, and with nitrogen can put it further. Its conduction edge passes over up to as many empty levels that are spread over fewer than ten atoms.", "run_times": ["r²SCAN and HSE06 on the channel's crystal in our DFT code (8 atoms): 279 s on 16 vCPUs (AMD EPYC).", "melt, quench and vibrations of the glass with PET-MAD, 6 runs (120 atoms): 1,011 to 3,952 s each on 4 vCPUs (AMD EPYC, Intel Xeon).", "r²SCAN relaxation of the glass in our DFT code, 6 runs (120 atoms): 106 to 282 s each on 16 vCPUs (AMD EPYC, Intel Xeon).", "levels of the glass in our DFT code, once with HSE06 and twice with dielectric-dependent PBE0, 6 runs (120 atoms): 231 to 403 s each on 16 vCPUs (AMD EPYC, Intel Xeon).", "melt and quench of the insulator on the channel with PET-MAD, 10 runs (263 atoms): 598 to 1,430 s each on 16 vCPUs (AMD EPYC, Intel Xeon).", "r²SCAN relaxation of the stack in our DFT code, 10 runs (263 atoms): 203 to 567 s each on 16 vCPUs (AMD EPYC, Intel Xeon)."]}